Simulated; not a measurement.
{"series": "Single impacts of Ar at 50 eV on Ge(100), along the normal, aimed at point 2 of an evenly scattered sequence", "what_changes": "the surface's ending or coverage, and with it the atoms at the aim", "about": "These values are gathered from the members' own records, and the series may have further members that aren't given here. A pair of members is compared in the methods that have both. The methods disagree on it if two put it in opposite orders, each by more than any stated margin, and it's otherwise too close to tell if one is within that margin. Signs are counted likewise. A percentage is null where the mean size is within the margin. Agreement between methods doesn't show that they're right.", "quantities": [{"quantity": "the share of its energy that the projectile takes away, in %", "methods_and_checks": ["Each value is from one trajectory of a neutral atom into a slab at rest, by Born–Oppenheimer dynamics in VASP in the functional that is named. It hasn't been checked against measurements. The periodic cells are small, which can change what leaves and the damage. Such cells were tested against much larger ones with Ar, on a learned potential. Where either cell lost an atom off its top, both lost as many in about 70%. The counts of broken bonds differed by 28% of their mean. Bonds are judged by distance."], "members": [{"member": "Ge(100)-(2×1), with one Cl on each dimer atom", "note": "In r²SCAN: The Ar is reflected, and keeps 8.90 eV (17.8% of its energy). Knocked out through the back: Ge. The impact reaches the slab's back, so the slab wasn't relaxed. Its own record lists a doubt.", "r²SCAN": 17.8}, {"member": "bare Ge(100), with buckled dimers (p(2×2))", "note": "In r²SCAN: The Ar is reflected, and keeps 0.85 eV (1.7% of its energy). Nothing else leaves within 692 fs. Once relaxed, atoms of the slab that have moved by over 1 Å: 17 Ge (the deepest began 4.4 Å beneath the host's top), of which 2 took a like atom's place. The furthest move is 4.93 Å. Bonds between its remaining atoms that are broken: 18 Ge–Ge. New ones: 24 Ge–Ge (2.48 to 2.80 Å). Its own record lists a doubt.", "r²SCAN": 1.7}]}, {"quantity": "the projectile's greatest depth beneath the top layer of Ge atoms, in Å", "methods_and_checks": ["Each value is from one trajectory of a neutral atom into a slab at rest, by Born–Oppenheimer dynamics in VASP in the functional that is named. It hasn't been checked against measurements. That layer's height is the one above which the slab at rest has about one such atom per 30 Å²."], "members": [{"member": "Ge(100)-(2×1), with one Cl on each dimer atom", "note": "Its highest Ge, which is bonded to 3 Ge and 1 Cl, lies 0.0 Å above that layer, and its highest atom of any kind 2.0 Å. Its own record lists a doubt.", "r²SCAN": 1.51}, {"member": "bare Ge(100), with buckled dimers (p(2×2))", "note": "Its highest Ge, which is bonded to 3 Ge, lies 0.8 Å above that layer, and its highest atom of any kind 0.8 Å. Its own record lists a doubt."}]}, {"quantity": "the greatest kinetic energy of any of the slab's atoms, in eV", "methods_and_checks": ["Each value is from one trajectory of a neutral atom into a slab at rest, by Born–Oppenheimer dynamics in VASP in the functional that is named. It hasn't been checked against measurements."], "members": [{"member": "Ge(100)-(2×1), with one Cl on each dimer atom", "note": "Its own record lists a doubt.", "r²SCAN": 29.53}, {"member": "bare Ge(100), with buckled dimers (p(2×2))", "note": "Its own record lists a doubt.", "r²SCAN": 16.2}]}, {"quantity": "the potential energy at the step with the greatest force on the projectile, in eV", "methods_and_checks": ["Single points in VASP on structures from one r²SCAN trajectory for each member, counted from the slab at rest and the projectile far away. All the methods share those structures, and what an impact leaves is partly chance, so their agreement doesn't make a jump between members a trend. No such energy has been checked against a measurement."], "members": [{"member": "Ge(100)-(2×1), with one Cl on each dimer atom", "note": "Its own record lists a doubt.", "r²SCAN": 32.45, "r²SCAN+rVV10": 32.22, "PBEsol": 31.12, "RPBE": 33.05}, {"member": "bare Ge(100), with buckled dimers (p(2×2))", "note": "Its own record lists a doubt.", "r²SCAN": 24.03, "r²SCAN+rVV10": 23.8, "PBEsol": 22.77, "RPBE": 24.52}], "agreement": {"margin": 0.2, "all methods": {"on_each_member's_sign": {"agree": 2, "disagree": 0}, "on_each_pair's_order": {"agree": 1, "disagree": 0}}, "r²SCAN+rVV10 against r²SCAN": {"on_each_member's_sign": {"agree": 2, "disagree": 0}, "on_each_pair's_order": {"agree": 1, "disagree": 0}, "mean_difference": -0.23, "mean_absolute_difference_as_percent_of_the_mean_size": 0.8, "mean_absolute_difference_in_changes_between_members_as_percent_of_their_mean_size": 0.0}, "PBEsol against r²SCAN": {"on_each_member's_sign": {"agree": 2, "disagree": 0}, "on_each_pair's_order": {"agree": 1, "disagree": 0}, "mean_difference": -1.3, "mean_absolute_difference_as_percent_of_the_mean_size": 4.6, "mean_absolute_difference_in_changes_between_members_as_percent_of_their_mean_size": 0.8}, "RPBE against r²SCAN": {"on_each_member's_sign": {"agree": 2, "disagree": 0}, "on_each_pair's_order": {"agree": 1, "disagree": 0}, "mean_difference": 0.545, "mean_absolute_difference_as_percent_of_the_mean_size": 1.9, "mean_absolute_difference_in_changes_between_members_as_percent_of_their_mean_size": 1.3}}}]}